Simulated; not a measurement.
{"series": "The residual resistivity of silicides with Cl on sites of Si, about 6 for each 100 of all the crystal's sites", "what_changes": "the host", "about": "These values are gathered from the members' own records, and the series may have further members that aren't given here. A pair of members is compared in the methods that have both. The methods disagree on it if two put it in opposite orders, each by more than any stated margin, and it's otherwise too close to tell if one is within that margin. Signs are counted likewise. A percentage is null where the mean size is within the margin. Agreement between methods doesn't show that they're right.", "quantities": [{"quantity": "the residual resistivity, in µΩ·cm", "methods_and_checks": ["The Kubo–Greenwood formula on plane-wave DFT in VASP, with our own extrapolation from an added scattering rate η to none, in three random supercells of about 200 sites, with their atoms at rest after relaxations by a learned potential and then PBEsol. The cells' scatter leaves a value unsure by several per cent or more, in all the methods alike, so close members' order is unsure. We didn't calculate whether a crystal would hold so much disorder. We compared about 680 of our results with about 3 defects for each 100 sites, in PBEsol, with the dilute limit by another method and program, which they needn't match exactly. In hosts with ample carriers, about 530 defects with no spin gave a median of 0.99 times that limit, with four fifths between 0.78 and 1.22 times, and all between 0.3 and 2.5. Another 70 weak scatterers, whose limit is under 5 µΩ·cm, gave 0.8 to 2.3 times, and 34 that were run with spin 0.2 to 1.9. In semimetals and other hosts with few carriers, 46 gave 0.1 to 3.3 times. That leaves out the cases that we call unresolved and ten whose guests lay in another place, and no larger amount was compared. The functionals share these errors, so their spread is no bound on them. This method narrowly passed its lab check on crystals. r²SCAN (or PBEsol, for three with moments) was off by a factor of 1.32 on average, where our limit for passing is 1.35, against the measured residual resistivities of 21 crystals with 2 to 26% of vacancies or solutes. It gave 0.6 to 1.3 times the measured value, but 3.5 times for one nitride whose perfect crystal is unstable. It put in the right order all ten pairs that differ only in amount, and whose measured values differ by over 20%. None had interstitials or exchanged atoms, and none was of NiAl, TiN, Ru, Mo, Rh or Ir."], "members": [{"member": "Ni2Si (δ phase), with 6.2 for each 100 of all its sites, which is 19% of its Si sites", "note": "In the relaxation up to 11 of a cell's atoms on sites moved by over 0.6 Å, so many of its defects may have changed their form, and the name says only how they began.", "r²SCAN": 134.0, "PBEsol": 132.0, "LDA": 130.0}, {"member": "NiSi (MnP type), with 6.2 for each 100 of all its sites, which is 12% of its Si sites", "r²SCAN": 146.0, "PBEsol": 136.0, "LDA": 134.0}, {"member": "NiSi2 (fluorite), with 5.8 for each 100 of all its sites, which is 9% of its Si sites", "note": "In the relaxation up to 16 of a cell's atoms on sites moved by over 0.6 Å, so many of its defects may have changed their form, and the name says only how they began.", "r²SCAN": 136.0, "PBEsol": 119.0, "LDA": 115.0}, {"member": "RhSi (MnP type), with 6.0 for each 100 of all its sites, which is 12% of its Si sites", "note": "The perfect crystal should give zero, but gives 27 µΩ·cm in r²SCAN, 32 µΩ·cm in PBEsol and 32 µΩ·cm in LDA, as the fit can take low transitions between a crystal's own bands for scattering. This value may be too high by about as much. The perfect crystal has few or slow carriers, which so few k-points sample poorly, so with few or weak defects the value may be off severalfold. A cell changed its shape by 5%, which a film's surroundings might not allow.", "r²SCAN": 273.0, "PBEsol": 257.0, "LDA": 255.0}, {"member": "RuSi (CsCl type), with 6.1 for each 100 of all its sites, which is 12% of its Si sites", "r²SCAN": 93.2, "PBEsol": 86.9, "LDA": 85.2}, {"member": "TiSi2 (C54), with 6.2 for each 100 of all its sites, which is 9% of its Si sites", "r²SCAN": 108.0, "PBEsol": 102.0, "LDA": 102.0}, {"member": "ZrSi2 (C49), with 5.9 for each 100 of all its sites, which is 9% of its Si sites", "r²SCAN": 149.0, "PBEsol": 141.0, "LDA": 141.0}], "agreement": {"margin": 2.0, "all methods": {"on_each_member's_sign": {"agree": 7, "disagree": 0}, "on_each_pair's_order": {"agree": 20, "disagree": 0, "too_close_to_tell": 1}}, "PBEsol against r²SCAN": {"on_each_member's_sign": {"agree": 7, "disagree": 0}, "on_each_pair's_order": {"agree": 20, "disagree": 0, "too_close_to_tell": 1}, "mean_difference": -9.33, "mean_absolute_difference_as_percent_of_the_mean_size": 6.3, "mean_absolute_difference_in_changes_between_members_as_percent_of_their_mean_size": 10.8}, "LDA against r²SCAN": {"on_each_member's_sign": {"agree": 7, "disagree": 0}, "on_each_pair's_order": {"agree": 20, "disagree": 0, "too_close_to_tell": 1}, "mean_difference": -11.0, "mean_absolute_difference_as_percent_of_the_mean_size": 7.4, "mean_absolute_difference_in_changes_between_members_as_percent_of_their_mean_size": 12.5}}}]}